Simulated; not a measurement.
{"material": "YAu on AlN(000-1)", "family": "contacts to nitride semiconductors", "design": {"semiconductor": "AlN", "face": "(000-1)", "contact": "YAu"}, "name": "YAu on AlN(000-1)", "semiconductor": "AlN", "semiconductor_face": "(000-1)", "contact": "YAu", "contact_structure": "relaxed from COD 1510318", "contact_space_group": "Pm-3m", "spin": "none, so any magnetic order is left out", "terminating_element": null, "segregated_element": null, "method": "Periodic cells of alternating semiconductor and contact, each with two interfaces and its own orientation of the contact, which takes the strain. The learned potential PET-MAD chose each cell's endings and arrangement. Our DFT code then relaxed all but the semiconductor's middle in r²SCAN (PAW, 480 eV). A barrier joins r²SCAN's Fermi level to the bulk's HSE06 band edges through the electrostatic potential in that middle, with spin–orbit coupling in the valence edge. It is the named face's, and the interface energy is the mean of that face's and the opposite one's. The interface energy is against the bulk semiconductor and the strained contact, whose strain energy is the learned potential's, at the chemical potentials given, which are in the middle of any range that is left free, and against the pure element for any added atoms. That with no reservoir has each cell at the potentials that favour it least, of those that the two crystals allow. A relaxation has settled once its forces are under 0.12 eV/Å and the next step promises under 0.03 eV, or once they are under 0.35 eV/Å and two steps have gained under 0.03 eV.", "check_against_measurements": {"summary": "This method failed its comparison with measurements on such contacts. Against published electron barriers of 13 contacts on GaN and AlN, it was 1.16 eV off (root mean square), though studies of n-type and p-type layers differ by more than that among themselves. Within one study, the difference between two contacts was 1.00 eV off, which is worse than the 0.42 eV of predicting none. AlGaN₂, BN, most compounds and interface energies are unchecked. That comparison came before the search was made to favour stoichiometric faces, and a rerun of most of its cases was still worse than predicting none. The calculated gaps of GaN and AlN are 3.15 and 5.61 eV, against a measured 3.43 (Liu et al., MRS Proceedings) and 6.02 (Physical Review B 82, 075208, 2010). So these values are this method's, and aren't known to be a real contact's.", "properties": {}}, "notes": ["on this polar face the barrier is rough, as the potential's slope in the semiconductor's middle is followed in a straight line to the face", "every interface is clean and at 0 K; the search lets the outer 3 to 4 Å of each crystal mix, which for a reactive metal can take up most or all of the contact, as that may be only 11 Å thick", "the search is short and can miss the lowest arrangement, and the barriers have no image lowering or band bending", "the k-mesh is shifted to leave out the zone's centre, so states at a band's very edge aren't sampled; a negative barrier means that the Fermi level lies in the band, and its size is rough", "VASP supplied the band edges' small steps from the k-mesh to the true extrema, and the spin–orbit shift", "in choosing the cells, any more or less N than a stoichiometric face has was priced at whichever end of the semiconductor's range of chemical potentials favours it least", "the search could add or remove outer atoms, so the element that meets the contact needn't be the one that usually ends this face"], "caution": "Some of these results are doubtful; see the notes after them.", "electron_barrier_eV": 2.02, "hole_barrier_eV": 3.59, "hse06_band_gap_eV": 5.61, "interface_energy_J_per_m2": 0.95, "interface_energy_with_no_reservoir_J_per_m2": 1.12, "values_are": "means over the cells", "cells_without_a_result": 0, "barrier_standard_error_eV": 0.19, "barrier_standard_error_is": "from the 0.27 eV by which such a contact's cells usually scatter", "chemical_potentials_against_the_elements_eV": {"Al": -1.63, "N": -1.63, "Y": -0.94, "Au": -0.94}, "cells": [{"contact_face": "(100)", "contact_strains_percent": [6.1, 2.1], "area_angstrom2": 41.8, "formula": "Al45Au12N45Y12", "electron_barrier_eV": 2.02, "hole_barrier_eV": 3.59, "interface_energy_J_per_m2": 1.13, "rough_electron_barrier_at_the_opposite_face_eV": 2.72, "k_mesh": [6, 4, 1], "largest_force_eV_per_angstrom": 0.091, "relaxation_settled": true, "thickest_mixed_layer_angstrom": 0.0, "contact_atoms": 24, "contact_atoms_over_3.6_angstrom_from_the_semiconductors": 18, "structure_from_the_learned_potential": {"lattice_angstrom": [[4.659, 2.69, 0.0], [-6.212, 5.38, 0.0], [-2.113, 2.358, 36.548]], "species": ["Y", "Y", "Y", "Au", "Au", "Au", "Al", "Al", "Al", "Al", "Al", "N", "N", "N", "N", "N", "Al", "Al", "Al", "Al", "Al", "N", "N", "N", "N", "N", "Al", "Al", "Al", "Al", "Al", "N", "N", "N", "N", "N", "Al", "Al", "Al", "Al", "Al", "N", "N", "N", "N", "N", "Al", "Al", "Al", "Al", "Al", "N", "N", "N", "N", "N", "Al", "Al", "Al", "Al", "Al", "N", "N", "N", "N", "N", "Al", "Al", "Al", "Al", "Al", "N", "N", "N", "N", "N", "Al", "Al", "Al", "Al", "Al", "N", "N", "N", "N", "N", "Al", "Al", "Al", "Al", "Al", "N", "N", "N", "N", "N", "Y", "Y", "Y", "Au", "Au", "Au", "Y", "Y", "Y", "Au", "Au", "Au", "Y", "Y", "Y", "Au", "Au", "Au"], "cartesian_positions_angstrom": [[-1.496, 5.203, -13.879], [1.057, 0.699, -13.883], [2.123, 4.316, -13.879], [-0.216, 2.911, -12.533], [-3.866, 3.885, -12.532], [3.385, 2.056, -12.526], [1.548, 2.677, -10.327], [-3.132, 5.376, -10.318], [4.613, 2.663, -10.248], [0.034, 5.398, -10.238], [-1.515, 2.711, -10.215], [1.521, 0.882, -9.71], [-1.56, 6.246, -9.68], [3.083, 3.598, -9.668], [-3.07, 3.595, -9.64], [0.034, 3.612, -9.638], [1.547, 0.895, -7.761], [-1.558, 6.268, -7.742], [3.097, 3.586, -7.737], [-3.099, 3.593, -7.721], [0.013, 3.591, -7.72], [4.656, 2.686, -7.195], [-3.113, 5.386, -7.18], [0.002, 5.386, -7.173], [1.556, 2.68, -7.175], [-1.546, 2.69, -7.174], [-3.108, 5.383, -5.262], [-1.55, 2.689, -5.257], [0.0, 5.382, -5.257], [0.001, -0.001, -5.27], [1.555, 2.685, -5.26], [1.55, 0.894, -4.689], [-3.104, 3.588, -4.692], [-1.555, 6.277, -4.692], [3.108, 3.584, -4.692], [0.003, 3.586, -4.691], [1.553, 0.897, -2.781], [-3.106, 3.586, -2.781], [-1.553, 6.276, -2.781], [3.106, 3.586, -2.781], [0.0, 3.586, -2.781], [-3.106, 5.38, -2.193], [-1.553, 2.69, -2.193], [0.0, 5.38, -2.193], [0.0, 0.0, -2.193], [1.553, 2.69, -2.193], [-3.106, 5.38, -0.294], [-1.553, 2.69, -0.294], [0.0, 5.38, -0.294], [0.0, 0.0, -0.294], [1.553, 2.69, -0.294], [1.553, 0.897, 0.294], [-3.106, 3.586, 0.294], [-1.553, 6.276, 0.294], [3.106, 3.586, 0.294], [0.0, 3.586, 0.294], [1.553, 0.897, 2.193], [-3.106, 3.586, 2.193], [-1.553, 6.276, 2.193], [3.106, 3.586, 2.193], [0.0, 3.586, 2.193], [-3.106, 5.38, 2.781], [-1.553, 2.69, 2.781], [0.0, 5.38, 2.781], [0.0, 0.0, 2.781], [1.553, 2.69, 2.781], [-3.103, 5.384, 4.667], [-1.555, 2.688, 4.67], [-0.003, 5.382, 4.668], [0.006, -0.002, 4.668], [1.553, 2.686, 4.668], [1.556, 0.893, 5.296], [-3.111, 3.593, 5.278], [-1.554, 6.28, 5.299], [3.109, 3.578, 5.277], [0.0, 3.587, 5.277], [3.109, 3.57, 7.149], [-0.007, 3.584, 7.15], [-3.119, 3.6, 7.151], [-4.648, 6.269, 7.178], [-1.55, 6.288, 7.182], [-1.576, 2.677, 7.729], [1.548, 2.686, 7.779], [-0.0, 5.377, 7.788], [0.009, 0.016, 7.824], [-3.088, 5.382, 7.827], [-1.636, 2.639, 9.567], [1.496, 2.696, 9.641], [-0.005, 5.33, 9.654], [0.037, 0.068, 9.713], [-3.023, 5.39, 9.719], [-0.095, 3.53, 10.256], [3.068, 3.582, 10.354], [-3.113, 3.57, 10.377], [-1.488, 6.347, 10.408], [-4.573, 6.29, 10.418], [-4.596, 4.138, 12.147], [2.758, 2.126, 12.18], [-1.069, 3.075, 12.296], [0.278, 0.888, 13.997], [1.226, 4.379, 13.991], [-2.28, 5.317, 14.008], [-1.034, 3.074, 15.734], [2.605, 2.202, 15.673], [0.027, 6.668, 15.656], [1.295, 4.425, 17.403], [0.288, 0.838, 17.387], [-2.31, 5.341, 17.384], [-1.025, 3.081, 19.171], [2.609, 2.192, 19.155], [0.023, 6.674, 19.151], [1.291, 4.42, 20.855], [0.295, 0.842, 20.844], [-2.298, 5.345, 20.845]]}, "structure_relaxed_in_r2scan": {"lattice_angstrom": [[4.659, 2.69, 0.0], [-6.212, 5.38, 0.0], [-2.109, 2.363, 36.494]], "species": ["Y", "Y", "Y", "Au", "Au", "Au", "Al", "Al", "Al", "Al", "Al", "N", "N", "N", "N", "N", "Al", "Al", "Al", "Al", "Al", "N", "N", "N", "N", "N", "Al", "Al", "Al", "Al", "Al", "N", "N", "N", "N", "N", "Al", "Al", "Al", "Al", "Al", "N", "N", "N", "N", "N", "Al", "Al", "Al", "Al", "Al", "N", "N", "N", "N", "N", "Al", "Al", "Al", "Al", "Al", "N", "N", "N", "N", "N", "Al", "Al", "Al", "Al", "Al", "N", "N", "N", "N", "N", "Al", "Al", "Al", "Al", "Al", "N", "N", "N", "N", "N", "Al", "Al", "Al", "Al", "Al", "N", "N", "N", "N", "N", "Y", "Y", "Y", "Au", "Au", "Au", "Y", "Y", "Y", "Au", "Au", "Au", "Y", "Y", "Y", "Au", "Au", "Au"], "cartesian_positions_angstrom": [[-1.51, 5.189, -13.817], [1.039, 0.69, -13.846], [2.114, 4.304, -13.821], [-0.221, 2.904, -12.527], [-3.886, 3.87, -12.531], [3.36, 2.026, -12.527], [1.55, 2.679, -10.336], [-3.122, 5.382, -10.348], [4.615, 2.667, -10.297], [0.036, 5.394, -10.266], [-1.514, 2.709, -10.239], [1.526, 0.882, -9.712], [-1.551, 6.254, -9.685], [3.087, 3.599, -9.669], [-3.069, 3.597, -9.643], [0.033, 3.611, -9.632], [1.546, 0.894, -7.792], [-1.556, 6.267, -7.776], [3.097, 3.587, -7.766], [-3.098, 3.594, -7.75], [0.013, 3.592, -7.742], [4.655, 2.686, -7.186], [-3.113, 5.388, -7.173], [0.002, 5.388, -7.164], [1.557, 2.679, -7.167], [-1.547, 2.69, -7.164], [-3.109, 5.384, -5.274], [-1.551, 2.689, -5.267], [-0.0, 5.383, -5.267], [0.0, -0.001, -5.281], [1.555, 2.685, -5.27], [1.55, 0.894, -4.678], [-3.104, 3.589, -4.679], [-1.555, 6.278, -4.68], [3.107, 3.585, -4.68], [0.002, 3.588, -4.679], [1.553, 0.897, -2.781], [-3.106, 3.586, -2.781], [-1.553, 6.276, -2.781], [3.106, 3.586, -2.781], [0.0, 3.586, -2.781], [-3.106, 5.38, -2.193], [-1.553, 2.69, -2.193], [0.0, 5.38, -2.193], [0.0, 0.0, -2.193], [1.553, 2.69, -2.193], [-3.106, 5.38, -0.294], [-1.553, 2.69, -0.294], [0.0, 5.38, -0.294], [0.0, 0.0, -0.294], [1.553, 2.69, -0.294], [1.553, 0.897, 0.294], [-3.106, 3.586, 0.294], [-1.553, 6.276, 0.294], [3.106, 3.586, 0.294], [0.0, 3.586, 0.294], [1.553, 0.897, 2.193], [-3.106, 3.586, 2.193], [-1.553, 6.276, 2.193], [3.106, 3.586, 2.193], [0.0, 3.586, 2.193], [-3.106, 5.38, 2.781], [-1.553, 2.69, 2.781], [0.0, 5.38, 2.781], [0.0, 0.0, 2.781], [1.553, 2.69, 2.781], [-3.103, 5.384, 4.678], [-1.554, 2.689, 4.681], [-0.003, 5.382, 4.679], [0.004, -0.001, 4.678], [1.553, 2.686, 4.679], [1.557, 0.893, 5.283], [-3.11, 3.592, 5.267], [-1.553, 6.281, 5.285], [3.108, 3.58, 5.267], [0.001, 3.587, 5.268], [3.11, 3.57, 7.16], [-0.006, 3.584, 7.164], [-3.116, 3.6, 7.161], [-4.644, 6.27, 7.187], [-1.549, 6.29, 7.192], [-1.575, 2.677, 7.707], [1.549, 2.687, 7.753], [0.001, 5.379, 7.759], [0.012, 0.018, 7.793], [-3.086, 5.382, 7.797], [-1.631, 2.642, 9.57], [1.501, 2.699, 9.642], [-0.002, 5.333, 9.652], [0.037, 0.062, 9.717], [-3.028, 5.392, 9.723], [-0.089, 3.534, 10.207], [3.073, 3.582, 10.304], [-3.112, 3.573, 10.322], [-1.484, 6.342, 10.342], [-4.575, 6.293, 10.355], [-4.61, 4.104, 12.181], [2.719, 2.139, 12.209], [-1.062, 3.078, 12.296], [0.266, 0.873, 13.97], [1.213, 4.373, 13.94], [-2.289, 5.318, 13.984], [-1.05, 3.068, 15.72], [2.594, 2.193, 15.672], [0.016, 6.664, 15.66], [1.281, 4.416, 17.382], [0.283, 0.833, 17.372], [-2.313, 5.344, 17.371], [-1.031, 3.081, 19.146], [2.604, 2.193, 19.145], [0.022, 6.671, 19.14], [1.264, 4.412, 20.842], [0.299, 0.838, 20.82], [-2.292, 5.352, 20.829]]}}, {"contact_face": "(111)", "contact_strains_percent": [-6.4, -6.4], "area_angstrom2": 58.5, "formula": "Al62Au17N63Y18", "electron_barrier_eV": 2.02, "hole_barrier_eV": 3.59, "interface_energy_J_per_m2": 0.76, "rough_electron_barrier_at_the_opposite_face_eV": 3.16, "k_mesh": [4, 4, 1], "largest_force_eV_per_angstrom": 0.117, "relaxation_settled": true, "thickest_mixed_layer_angstrom": 1.9, "contact_atoms": 35, "contact_atoms_over_3.6_angstrom_from_the_semiconductors": 22, "structure_from_the_learned_potential": {"lattice_angstrom": [[6.212, 5.38, 0.0], [-7.765, 2.69, 0.0], [-1.919, -2.373, 36.649]], "species": ["Y", "Y", "Y", "Au", "Al", "Au", "Au", "Y", "Y", "Al", "Al", "Al", "Al", "Al", "N", "N", "N", "N", "N", "N", "N", "Al", "Al", "Al", "Al", "Al", "Al", "Al", "N", "N", "N", "N", "N", "N", "N", "Al", "Al", "Al", "Al", "Al", "Al", "Al", "N", "N", "N", "N", "N", "N", "N", "Al", "Al", "Al", "Al", "Al", "Al", "Al", "N", "N", "N", "N", "N", "N", "N", "Al", "Al", "Al", "Al", "Al", "Al", "Al", "N", "N", "N", "N", "N", "N", "N", "Al", "Al", "Al", "Al", "Al", "Al", "Al", "N", "N", "N", "N", "N", "N", "N", "Al", "Al", "Al", "Al", "Al", "Al", "Al", "N", "N", "N", "N", "N", "N", "N", "Al", "Al", "Al", "Al", "Al", "Al", "Al", "N", "N", "N", "N", "N", "N", "N", "Al", "Al", "Al", "Al", "Al", "Al", "Al", "N", "N", "N", "N", "N", "N", "N", "Y", "Y", "Y", "Y", "Au", "Au", "Au", "Au", "Au", "Y", "Y", "Y", "Au", "Au", "Au", "Y", "Y", "Y", "Au", "Au", "Au", "Y", "Y", "Y", "Au", "Au", "Au"], "cartesian_positions_angstrom": [[0.858, 0.851, -14.007], [2.409, 4.914, -13.925], [-1.606, 3.848, -13.527], [-4.345, 4.926, -13.064], [-2.566, 6.773, -12.756], [-0.007, 6.129, -12.826], [-1.62, 1.206, -12.368], [-4.569, 2.567, -10.993], [1.51, 2.794, -10.812], [6.138, 5.385, -10.227], [-3.079, 5.374, -10.245], [-0.052, 5.428, -10.235], [-1.565, 2.644, -10.125], [3.205, 5.384, -10.076], [-6.262, 3.525, -9.81], [-3.069, 3.611, -9.695], [3.211, 3.613, -9.645], [-0.128, 3.676, -9.664], [1.578, 6.14, -9.674], [-1.572, 6.304, -9.642], [-1.529, 0.904, -9.482], [-6.199, 3.581, -7.874], [-3.118, 3.588, -7.776], [3.102, 3.576, -7.747], [-0.005, 3.599, -7.761], [1.552, 6.281, -7.761], [-1.558, 6.28, -7.718], [-1.538, 0.898, -7.607], [1.544, 2.674, -7.215], [-4.665, 2.695, -7.209], [-3.11, 5.374, -7.169], [0.002, 5.386, -7.173], [-1.559, 2.713, -7.154], [-7.728, 2.689, -7.158], [3.093, 5.371, -7.151], [-4.663, 2.695, -5.288], [-3.11, 5.376, -5.262], [-1.555, 2.705, -5.252], [0.003, 5.381, -5.264], [0.023, -0.001, -5.256], [1.55, 2.679, -5.289], [3.095, 5.374, -5.249], [-6.204, 3.589, -4.68], [3.098, 3.58, -4.687], [-3.114, 3.585, -4.682], [-1.554, 6.272, -4.684], [-1.549, 0.896, -4.696], [0.007, 3.586, -4.687], [1.549, 6.284, -4.684], [-6.212, 3.586, -2.781], [3.106, 3.586, -2.781], [-3.106, 3.586, -2.781], [-1.553, 6.276, -2.781], [-1.553, 0.897, -2.781], [0.0, 3.586, -2.781], [1.553, 6.276, -2.781], [-4.659, 2.69, -2.193], [-3.106, 5.38, -2.193], [-1.553, 2.69, -2.193], [0.0, 5.38, -2.193], [0.0, 0.0, -2.193], [1.553, 2.69, -2.193], [3.106, 5.38, -2.193], [-4.659, 2.69, -0.294], [-3.106, 5.38, -0.294], [-1.553, 2.69, -0.294], [0.0, 5.38, -0.294], [0.0, 0.0, -0.294], [1.553, 2.69, -0.294], [3.106, 5.38, -0.294], [-6.212, 3.586, 0.294], [3.106, 3.586, 0.294], [-3.106, 3.586, 0.294], [-1.553, 6.276, 0.294], [-1.553, 0.897, 0.294], [0.0, 3.586, 0.294], [1.553, 6.276, 0.294], [-6.212, 3.586, 2.193], [3.106, 3.586, 2.193], [-3.106, 3.586, 2.193], [-1.553, 6.276, 2.193], [-1.553, 0.897, 2.193], [0.0, 3.586, 2.193], [1.553, 6.276, 2.193], [-4.659, 2.69, 2.781], [-3.106, 5.38, 2.781], [-1.553, 2.69, 2.781], [0.0, 5.38, 2.781], [0.0, 0.0, 2.781], [1.553, 2.69, 2.781], [3.106, 5.38, 2.781], [-4.661, 2.691, 4.671], [-3.104, 5.376, 4.672], [-1.554, 2.687, 4.667], [0.001, 5.38, 4.664], [-0.001, 0.002, 4.667], [1.557, 2.693, 4.672], [3.11, 5.38, 4.667], [-6.219, 3.589, 5.287], [3.112, 3.59, 5.287], [-3.105, 3.579, 5.288], [-1.55, 6.278, 5.278], [-1.552, 0.896, 5.296], [-0.003, 3.586, 5.278], [1.554, 6.273, 5.277], [-1.558, 6.275, 7.152], [1.553, 6.282, 7.15], [0.003, 3.582, 7.151], [-3.103, 3.565, 7.171], [3.122, 3.598, 7.17], [-6.231, 3.594, 7.169], [-1.553, 0.897, 7.177], [-0.0, 5.379, 7.772], [-4.684, 2.687, 7.764], [-3.09, 5.36, 7.763], [1.561, 2.711, 7.762], [-1.529, 2.681, 7.815], [6.194, 5.364, 7.816], [3.1, 5.404, 7.811], [0.002, 5.379, 9.625], [-4.758, 2.719, 9.631], [-3.079, 5.276, 9.63], [1.627, 2.762, 9.629], [-1.506, 2.703, 9.698], [-1.558, 8.03, 9.698], [3.07, 5.41, 9.69], [3.198, 3.607, 10.254], [-6.275, 3.659, 10.266], [-3.134, 3.493, 10.258], [0.056, 3.606, 10.406], [1.508, 6.315, 10.404], [-1.563, 6.22, 10.406], [-1.556, 0.893, 10.514], [0.462, 1.812, 12.126], [-3.318, 2.16, 12.096], [4.456, 4.128, 12.082], [-0.01, 5.388, 12.425], [-1.776, 3.743, 14.058], [-6.739, 2.352, 14.112], [2.292, 4.591, 14.053], [-4.662, 4.445, 13.841], [-1.559, 0.89, 14.274], [-4.152, 1.848, 15.498], [-2.75, 6.187, 15.413], [0.616, 2.627, 15.551], [2.48, 4.516, 17.05], [-2.082, 3.414, 16.986], [-6.54, 2.808, 17.077], [-4.477, 4.645, 18.163], [-1.439, 0.667, 17.972], [-0.247, 5.418, 17.824], [-4.079, 1.756, 18.592], [-2.526, 6.336, 19.617], [0.494, 2.66, 18.859], [2.244, 4.676, 20.27], [-1.942, 3.576, 20.365], [-6.316, 2.526, 20.38], [-4.58, 4.698, 21.283], [-1.416, 0.849, 20.992], [0.102, 5.396, 22.208]]}, "structure_relaxed_in_r2scan": {"lattice_angstrom": [[6.212, 5.38, 0.0], [-7.765, 2.69, 0.0], [-1.878, -2.372, 36.646]], "species": ["Y", "Y", "Y", "Au", "Al", "Au", "Au", "Y", "Y", "Al", "Al", "Al", "Al", "Al", "N", "N", "N", "N", "N", "N", "N", "Al", "Al", "Al", "Al", "Al", "Al", "Al", "N", "N", "N", "N", "N", "N", "N", "Al", "Al", "Al", "Al", "Al", "Al", "Al", "N", "N", "N", "N", "N", "N", "N", "Al", "Al", "Al", "Al", "Al", "Al", "Al", "N", "N", "N", "N", "N", "N", "N", "Al", "Al", "Al", "Al", "Al", "Al", "Al", "N", "N", "N", "N", "N", "N", "N", "Al", "Al", "Al", "Al", "Al", "Al", "Al", "N", "N", "N", "N", "N", "N", "N", "Al", "Al", "Al", "Al", "Al", "Al", "Al", "N", "N", "N", "N", "N", "N", "N", "Al", "Al", "Al", "Al", "Al", "Al", "Al", "N", "N", "N", "N", "N", "N", "N", "Al", "Al", "Al", "Al", "Al", "Al", "Al", "N", "N", "N", "N", "N", "N", "N", "Y", "Y", "Y", "Y", "Au", "Au", "Au", "Au", "Au", "Y", "Y", "Y", "Au", "Au", "Au", "Y", "Y", "Y", "Au", "Au", "Au", "Y", "Y", "Y", "Au", "Au", "Au"], "cartesian_positions_angstrom": [[0.862, 0.871, -13.989], [2.356, 4.901, -13.885], [-1.63, 3.871, -13.564], [-4.347, 4.93, -13.066], [-2.593, 6.795, -12.73], [-0.053, 6.158, -12.838], [-1.7, 1.2, -12.418], [-4.573, 2.556, -10.973], [1.513, 2.803, -10.786], [6.135, 5.396, -10.22], [-3.076, 5.373, -10.21], [-0.052, 5.423, -10.27], [-1.565, 2.636, -10.184], [3.218, 5.389, -10.149], [-6.26, 3.529, -9.79], [-3.062, 3.603, -9.691], [3.221, 3.624, -9.637], [-0.138, 3.671, -9.66], [1.581, 6.122, -9.67], [-1.569, 6.312, -9.65], [-1.531, 0.914, -9.481], [-6.201, 3.58, -7.871], [-3.113, 3.581, -7.786], [3.108, 3.586, -7.758], [-0.01, 3.6, -7.776], [1.558, 6.27, -7.783], [-1.559, 6.282, -7.737], [-1.541, 0.897, -7.632], [1.546, 2.68, -7.21], [-4.663, 2.689, -7.202], [-3.108, 5.371, -7.164], [0.0, 5.388, -7.17], [-1.557, 2.708, -7.146], [-7.732, 2.689, -7.151], [3.098, 5.374, -7.137], [-4.663, 2.693, -5.294], [-3.109, 5.376, -5.27], [-1.555, 2.704, -5.259], [0.003, 5.381, -5.274], [0.021, -0.001, -5.263], [1.55, 2.681, -5.297], [3.096, 5.375, -5.254], [-6.204, 3.59, -4.674], [3.1, 3.58, -4.678], [-3.112, 3.586, -4.674], [-1.553, 6.273, -4.676], [-1.548, 0.896, -4.683], [0.007, 3.588, -4.679], [1.55, 6.283, -4.675], [-6.212, 3.586, -2.781], [3.106, 3.586, -2.781], [-3.106, 3.586, -2.781], [-1.553, 6.276, -2.781], [-1.553, 0.897, -2.781], [0.0, 3.586, -2.781], [1.553, 6.276, -2.781], [-4.659, 2.69, -2.193], [-3.106, 5.38, -2.193], [-1.553, 2.69, -2.193], [0.0, 5.38, -2.193], [0.0, 0.0, -2.193], [1.553, 2.69, -2.193], [3.106, 5.38, -2.193], [-4.659, 2.69, -0.294], [-3.106, 5.38, -0.294], [-1.553, 2.69, -0.294], [0.0, 5.38, -0.294], [0.0, 0.0, -0.294], [1.553, 2.69, -0.294], [3.106, 5.38, -0.294], [-6.212, 3.586, 0.294], [3.106, 3.586, 0.294], [-3.106, 3.586, 0.294], [-1.553, 6.276, 0.294], [-1.553, 0.897, 0.294], [0.0, 3.586, 0.294], [1.553, 6.276, 0.294], [-6.212, 3.586, 2.193], [3.106, 3.586, 2.193], [-3.106, 3.586, 2.193], [-1.553, 6.276, 2.193], [-1.553, 0.897, 2.193], [0.0, 3.586, 2.193], [1.553, 6.276, 2.193], [-4.659, 2.69, 2.781], [-3.106, 5.38, 2.781], [-1.553, 2.69, 2.781], [0.0, 5.38, 2.781], [0.0, 0.0, 2.781], [1.553, 2.69, 2.781], [3.106, 5.38, 2.781], [-4.663, 2.691, 4.681], [-3.106, 5.375, 4.682], [-1.554, 2.687, 4.674], [-0.001, 5.379, 4.672], [-0.002, 0.002, 4.674], [1.555, 2.692, 4.681], [3.108, 5.38, 4.675], [-6.22, 3.588, 5.28], [3.111, 3.592, 5.28], [-3.104, 3.578, 5.28], [-1.551, 6.279, 5.268], [-1.554, 0.897, 5.282], [-0.004, 3.587, 5.269], [1.553, 6.273, 5.268], [-1.558, 6.274, 7.158], [1.552, 6.282, 7.158], [0.002, 3.582, 7.16], [-3.103, 3.563, 7.183], [3.122, 3.6, 7.183], [-6.234, 3.594, 7.182], [-1.554, 0.897, 7.182], [-0.001, 5.378, 7.747], [-4.685, 2.687, 7.743], [-3.092, 5.359, 7.739], [1.562, 2.711, 7.744], [-1.53, 2.679, 7.793], [6.191, 5.362, 7.789], [3.1, 5.406, 7.787], [-0.001, 5.378, 9.614], [-4.759, 2.714, 9.631], [-3.079, 5.281, 9.625], [1.618, 2.759, 9.632], [-1.509, 2.694, 9.709], [-1.569, 8.031, 9.703], [3.073, 5.416, 9.699], [3.194, 3.604, 10.207], [-6.274, 3.654, 10.222], [-3.137, 3.5, 10.214], [0.056, 3.609, 10.355], [1.503, 6.314, 10.351], [-1.564, 6.218, 10.35], [-1.557, 0.891, 10.45], [0.512, 1.793, 12.153], [-3.36, 2.248, 12.139], [4.402, 4.056, 12.106], [-0.004, 5.398, 12.401], [-1.746, 3.743, 14.025], [-6.739, 2.325, 14.092], [2.278, 4.61, 14.038], [-4.668, 4.452, 13.838], [-1.56, 0.894, 14.229], [-4.156, 1.849, 15.525], [-2.753, 6.198, 15.401], [0.626, 2.606, 15.546], [2.49, 4.507, 17.051], [-2.062, 3.419, 16.967], [-6.531, 2.829, 17.095], [-4.442, 4.648, 18.186], [-1.446, 0.667, 17.985], [-0.232, 5.426, 17.817], [-4.079, 1.754, 18.615], [-2.522, 6.351, 19.644], [0.508, 2.667, 18.762], [2.23, 4.639, 20.283], [-1.884, 3.612, 20.382], [-6.314, 2.551, 20.388], [-4.58, 4.721, 21.322], [-1.424, 0.864, 20.981], [0.134, 5.379, 22.244]]}}], "notes_on_the_results": {"notes": ["in 1 of its 2 cells the two crystals have mixed, so the interface isn't abrupt: the barrier there is that of the mixed layer found, and not of the contact's own crystal and face, and the interface energy includes the heat of that reaction, as far as this thin cell and short search let it go", "the search could add or remove atoms at the chemical potentials given, as if from a reservoir, and the interface energy includes what that gained; had the two crystals been their only source, with pure elements left over, the same cells would give 1.12 J/m², or less if those elements reacted in turn"]}, "run_times": ["structure search with the learned potential PET-MAD, 3 runs (69 to 160 atoms): 363 to 712 s each on 16 vCPUs (AMD EPYC).", "r²SCAN relaxation in our DFT code, 2 runs (114 to 160 atoms): 139 to 144 s each on 16 vCPUs (Intel Xeon).", "r²SCAN single point in our DFT code (114 atoms): 317 s on 16 vCPUs (Intel Xeon).", "r²SCAN single point in our DFT code (160 atoms): 191 s on 16 vCPUs (Intel Xeon)."]}